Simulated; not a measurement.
{"formula": "Sc5Ge4", "space_group": "Pnma", "property": "surface energy and work function", "of": {"face": "(0 0 1)", "termination": "2 Sc, with 2 Sc at 0.11 Å and Ge at 0.25 Å beneath it as cut"}, "method": {"name": "r²SCAN on a slab", "program": "dft"}, "notes": ["The cut breaks 24.3 Sc–Ge (2.71 to 3.42 Å) and 16.2 Sc–Sc (3.25 to 3.69 Å) bonds per nm², for the two new faces together.", "The slab is bare and stoichiometric. A learned potential (PET-OMat) chose its cut and starting positions, from which r²SCAN relaxed it."], "caution": "Some of these results are doubtful; see the notes after them.", "values": {"surface_energy_J_per_m2": null, "work_function_eV": null}, "structure": {"cell": {"a": 7.162, "b": 13.773, "c": 7.228}, "sites": [["Sc", "4c", 0.2128, 0.25, 0.0025], ["Sc", "8d", 0.0332, 0.1009, 0.6762], ["Sc", "8d", 0.1204, 0.6191, 0.8384], ["Ge", "4c", 0.08, 0.25, 0.3801], ["Ge", "4c", 0.3406, 0.25, 0.6412], ["Ge", "8d", 0.2199, 0.0434, 0.0312]], "relaxed_in": "r²SCAN", "starting_structure": "a calculated one from the Materials Project", "slab": {"atoms": 72, "thickness_A": 14.5, "surface_cell": {"a": 7.16, "b": 13.77, "gamma": 90.0}}}, "ground_state": {"method": "r²SCAN", "program": "dft", "energy_above_hull_meV_per_atom": 0, "magnetic_order": "none"}, "notes_on_the_results": {"notes": ["More than 3.5 Å below the face, neighbouring atoms move 0.6 Å against each other as the slab relaxes, so it may no longer be a piece of this crystal. So its figures are unreliable, and none is given as a value."], "on_the_method": {"known_error": "None applies, since it gives no value."}}, "run_times": {"this_property": ["The learned potential PET-OMat, first guess at the structure, which DFT may not use (36 atoms): 8 s on 4 vCPUs (Intel Xeon).", "The learned potential PET-OMat, screening and relaxations of candidate slabs, 3 runs (at most 112 atoms): from 69 s (1 face) to 5.3 min (12 faces) on 16 vCPUs, summing to 7.7 min.", "r²SCAN relaxation in a fixed cell, 5 runs (cell with vacuum): from 39 s (36 atoms, 30 k-points, 5 steps) to 3.8 min (72 atoms, 18 k-points, 6 steps) on 16 vCPUs (AMD EPYC), summing to 11 min.", "r²SCAN single point, 2 runs (36 atoms): 4 s (64 k-points, cell with vacuum) and 5 s (320 k-points) on one H100 GPU.", "r²SCAN single point, 6 runs: from 78 s (36 atoms, 320 k-points) to 3.3 min (72 atoms, 32 k-points, cell with vacuum) on 16 vCPUs (AMD EPYC), summing to 12 min.", "Together these used 8.3 vCPU-hours and 9 s of an H100.", "These runs were for 5 cuts of its faces together."]}}